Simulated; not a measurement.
{"formula": "Ba3Pt2Sn4", "space_group": "C2/m", "property": "Bader charges", "method": {"name": "r²SCAN, with Bader's analysis of the density", "program": "our DFT code", "known_error": "In our tests on over 100 crystals, our DFT code's and VASP's mean charges of an element differed by 0.01 e in the median, and by about 0.3 e at most, in perchlorates, where our DFT code's match a calculation with all the electrons."}, "notes": ["Sites are numbered by element in the order of the structure's list, and are given only where an element's atoms differ by 0.05 e or more.", "A Bader charge is not an oxidation state: in a salt it's usually smaller, and in an alloy it also counts how the atoms share the space.", "Our own script averages the atoms' charges, and gives any maximum of the density on a bond between two like atoms of a non-metal or metalloid to those atoms.", "Electrons between the atoms, as in an electride, count as an atom's unless the density has a maximum there.", "The values leave out spin–orbit coupling."], "structure": {"cell": {"a": 12.566, "b": 4.759, "c": 9.801, "beta": 108.27}, "sites": [["Ba", "2a", 0, 0, 0], ["Ba", "4i", 0.4005, 0, 0.3153], ["Pt", "4i", 0.3168, 0, 0.6787], ["Sn", "4i", 0.1469, 0, 0.4226], ["Sn", "4i", 0.2809, 0, 0.9292]], "relaxed_in": "r²SCAN", "starting_structure": "a calculated one from the Alexandria database"}, "values": {"mean_charges_e": {"Ba": 1.25, "Pt": -1.37, "Sn": -0.25}, "charges_of_unlike_sites_e": {"Sn1": 0.06, "Sn2": -0.56}, "mean_basin_volumes_Å3": {"Ba": 29.2, "Pt": 31.1, "Sn": 32.1}}, "ground_state": {"method": "r²SCAN", "program": "our DFT code", "energy_above_hull_meV_per_atom": 45, "magnetic_order": "none"}, "run_times": {"this_property": ["Our DFT code, r²SCAN single point with Bader charges (9 atoms, 384 k-points): 20 s on 16 vCPUs (AMD EPYC)."]}}